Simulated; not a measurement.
{"formula": "FePt6Cu5", "space_group": "Immm", "property": "magnetocrystalline anisotropy and orbital moments", "method": {"name": "r²SCAN with spin–orbit coupling, in the projected form, by second variation, summed by tetrahedra", "program": "dft", "known_error": "On 20 ferromagnetic metals in our tests, given their measured structures and orders, it had the measured easy direction for 16 and the anisotropy constant within a factor of two for 10, but another order can reverse its sign. r²SCAN has no unique form for spins that can tilt. On 60 random magnets with small cells, in the DFT code but with smearing, older PAW data and coarser k-meshes, the spin–orbit part in its multicollinear form, which we trust less, differed from the projected form's by a median of 21%, and had the other sign for 6. In the projected form, second variation came within 10% of self-consistent runs for 56 of the 58 of those that had both."}, "notes": ["The anisotropy field is 2K/M, the magnetic hardness is √(K/μ₀M²), and the bound on the energy product is for a coercivity as large as that field.", "With so heavy an element, second variation can be a third off a self-consistent result.", "The anisotropy is for 0 K, and includes the dipolar energy. We haven't tested the orbital moments against measurements.", "An element's sites are numbered as they come in the structure.", "The remaining notes are on the crystal's structure and ground state.", "r²SCAN puts the magnetic metals Cr, Fe and Co too low in energy beside many of their compounds, so one that has been made can seem unstable, most of all where that element is among its competing phases.", "r²SCAN can give a metal moments that are too large, or that the real one lacks, and can choose the wrong order."], "values": {"anisotropy_constant_MJ_per_m3": 1.92, "anisotropy_energy_meV_per_magnetic_atom": 1.9, "easy_axis": "b", "hard_axis": "c", "direction_is_clear_of_the_k_point_error": true, "anisotropy_field_T": 14, "magnetic_hardness_parameter": 4.56, "bound_on_the_energy_product_kJ_per_m3": 23, "spin_magnetisation_T": 0.34, "orbital_moments_μB": {"spins along b": {"Fe": 0.074, "Pt1": 0.035, "Pt2": 0.037, "Cu1": -0.002, "Cu2": 0.0, "Cu3": -0.001}, "spins along a": {"Fe": 0.064, "Pt1": 0.048, "Pt2": 0.052, "Cu1": -0.007, "Cu2": -0.003, "Cu3": -0.002}}}, "structure": {"cell": {"a": 3.906, "b": 7.112, "c": 11.709}, "sites": [["Fe", "2a", 0, 0, 0], ["Pt", "4h", 0, 0.2537, 0.5], ["Pt", "8l", 0, 0.248, 0.1664], ["Cu", "2d", 0.5, 0, 0.5], ["Cu", "4i", 0, 0, 0.3342], ["Cu", "4j", 0.5, 0, 0.1688]], "relaxed_in": "r²SCAN", "starting_structure": "a calculated one from the Alexandria database"}, "ground_state": {"method": "r²SCAN", "program": "dft", "energy_above_hull_meV_per_atom": 9, "magnetic_order": "ferromagnetic"}, "notes_on_the_results": {"notes": ["Spin–orbit coupling is added to the collinear state by second variation. In r²SCAN the spin moments within atomic spheres are Fe 3.52, Pt1 0.20, Pt2 0.17, Cu1 0.03, Cu2 0.06, Cu3 0.05 μB.", "The easiest direction is b. Spins along a cost 1.95 meV per magnetic atom more, and along c, the hardest, 3.08. The barrier between the first two is K = 1.92 MJ/m³, to within about 0.07 from the k-points and how they are summed.", "In meV per magnetic atom, the energy along a less that along b is made of +1.88 from spin–orbit coupling in second variation with smearing, +0.10 from removing the smearing and −0.02 from the dipolar fields between the atoms (without a sample's shape). Half the change in each element's spin–orbit energy is Fe −0.53, Pt +1.75, Cu +0.03. That splits what two elements cause together equally between them, and would add up to the first part if second order were exact. Here the shares add up to +1.25, which is far from it, so they are at best a rough guide to which element causes the anisotropy.", "Orbital moments are means over a site's atoms, projected on orthogonalised (Löwdin) atomic orbitals, in second variation, and positive where parallel to the atom's spin.", "The dipolar part is summed over the spin density of the run without spin–orbit coupling. It leaves out each atom's field on itself, taking an atom to be all the points that lie nearest to it.", "In its projected form, r²SCAN sees the spin density only along the direction that is being tested, so a tilt of the spins away from that direction has no exchange field.", "The finest k-mesh has 8,640 points. The directions' energies are summed on it by tetrahedra, which have no smearing but converge more slowly with the k-mesh. The density, the spin and orbital moments and the elements' shares have a Gaussian smearing of 0.1 eV. The PAW data and the cutoff, of 627 eV, are the defaults of the DFT code."]}, "run_times": {"this_property": ["r²SCAN single point (12 atoms, 320 k-points, spin-polarised): 51 s on 8 vCPUs (Intel Xeon).", "NumPy and SciPy, dipolar sum over the spin density: 8 s on 8 vCPUs (Intel Xeon).", "r²SCAN single point with force-theorem magnetic anisotropy, continued from the converged state, 3 runs (12 atoms, 320 k-points, spin-polarised): from 2.4 min to 19 min (8,640-point k-mesh for the non-self-consistent bands) on 8 vCPUs (Intel Xeon), summing to 28 min.", "Together these used 3.9 vCPU-hours."]}}